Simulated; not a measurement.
{"series": "Mn on Zn in ZnO", "what_changes": "the dopant's concentration, and with it the shape of its ordered array", "about": "These values are gathered from the members' own records, and the series may have further members that aren't given here. A pair of members is compared in the methods that have both. The methods disagree on it if two put it in opposite orders, each by more than any stated margin, and it's otherwise too close to tell if one is within that margin. Signs are counted likewise. A percentage is null where the mean size is within the margin. Agreement between methods doesn't show that they're right.", "quantities": [{"quantity": "free electrons for each dopant, with holes negative", "methods_and_checks": ["Plane-wave PAW calculations in VASP 6.6.1 (our patched build) of ordered supercells with the undoped lattice, on r²SCAN's structures (with rVV10 in a layered host), with no spin–orbit coupling. Our own script unfolds their bands onto the host's."], "members": [{"member": "1.39% of the Zn sites (5.9×10²⁰ cm⁻³)", "note": "In r²SCAN, TASK and LAK it has a moment. In r²SCAN, TASK and LAK other states lie between the host's edges, so the cell's own gap is narrower.", "r²SCAN": 0.0, "TASK": 0.0, "LAK": 0.0}, {"member": "2.78% of the Zn sites (1.2×10²¹ cm⁻³)", "note": "In HSE06, r²SCAN, TASK and LAK it has a moment. In HSE06 and TASK a band edge isn't well defined. In r²SCAN and LAK other states lie between the host's edges, so the cell's own gap is narrower.", "HSE06": 0.0, "r²SCAN": 0.0, "TASK": 0.0, "LAK": 0.0}, {"member": "6.25% of the Zn sites (2.6×10²¹ cm⁻³)", "note": "In HSE06, r²SCAN, TASK and LAK it has a moment. In HSE06, r²SCAN, TASK and LAK a band edge isn't well defined.", "HSE06": 0.0, "r²SCAN": 0.0, "TASK": 0.0, "LAK": 0.0}], "agreement": {"margin": 0.15, "all methods": {"on_each_member's_sign": {"agree": 0, "disagree": 0, "too_close_to_tell": 3}, "on_each_pair's_order": {"agree": 0, "disagree": 0, "too_close_to_tell": 3}}, "TASK against r²SCAN": {"on_each_member's_sign": {"agree": 0, "disagree": 0, "too_close_to_tell": 3}, "on_each_pair's_order": {"agree": 0, "disagree": 0, "too_close_to_tell": 3}, "mean_difference": 0.0, "mean_absolute_difference_as_percent_of_the_mean_size": null, "mean_absolute_difference_in_changes_between_members_as_percent_of_their_mean_size": null}, "LAK against r²SCAN": {"on_each_member's_sign": {"agree": 0, "disagree": 0, "too_close_to_tell": 3}, "on_each_pair's_order": {"agree": 0, "disagree": 0, "too_close_to_tell": 3}, "mean_difference": 0.0, "mean_absolute_difference_as_percent_of_the_mean_size": null, "mean_absolute_difference_in_changes_between_members_as_percent_of_their_mean_size": null}, "HSE06 against r²SCAN": {"on_each_member's_sign": {"agree": 0, "disagree": 0, "too_close_to_tell": 2}, "on_each_pair's_order": {"agree": 0, "disagree": 0, "too_close_to_tell": 1}, "mean_difference": 0.0, "mean_absolute_difference_as_percent_of_the_mean_size": null, "mean_absolute_difference_in_changes_between_members_as_percent_of_their_mean_size": null}}}, {"quantity": "the gap between the cell's own filled and empty bands, at the undoped lattice, in eV", "methods_and_checks": ["Plane-wave PAW calculations in VASP 6.6.1 (our patched build) of ordered supercells with the undoped lattice, on r²SCAN's structures (with rVV10 in a layered host), with no spin–orbit coupling. Our own script unfolds their bands onto the host's. It's over the k-points that were run, and counts the dopant's own bands. It's negative where they overlap, and isn't given where the carriers are clearly free or a band is partly filled."], "members": [{"member": "1.39% of the Zn sites (5.9×10²⁰ cm⁻³)", "note": "In r²SCAN, TASK and LAK it has a moment. In r²SCAN, TASK and LAK other states lie between the host's edges, so the cell's own gap is narrower.", "r²SCAN": 0.409, "TASK": 1.449, "LAK": 0.65}, {"member": "2.78% of the Zn sites (1.2×10²¹ cm⁻³)", "note": "In HSE06, r²SCAN, TASK and LAK it has a moment. In HSE06 and TASK a band edge isn't well defined. In r²SCAN and LAK other states lie between the host's edges, so the cell's own gap is narrower.", "HSE06": 1.85, "r²SCAN": 0.339, "TASK": 1.376, "LAK": 0.588}, {"member": "6.25% of the Zn sites (2.6×10²¹ cm⁻³)", "note": "In HSE06, r²SCAN, TASK and LAK it has a moment. In HSE06, r²SCAN, TASK and LAK a band edge isn't well defined.", "HSE06": 1.607, "r²SCAN": 0.13, "TASK": 1.125, "LAK": 0.38}], "agreement": {"margin": 0.01, "all methods": {"on_each_member's_sign": {"agree": 3, "disagree": 0}, "on_each_pair's_order": {"agree": 3, "disagree": 0}}, "TASK against r²SCAN": {"on_each_member's_sign": {"agree": 3, "disagree": 0}, "on_each_pair's_order": {"agree": 3, "disagree": 0}, "mean_difference": 1.02, "mean_absolute_difference_as_percent_of_the_mean_size": 349.9, "mean_absolute_difference_in_changes_between_members_as_percent_of_their_mean_size": 16.1}, "LAK against r²SCAN": {"on_each_member's_sign": {"agree": 3, "disagree": 0}, "on_each_pair's_order": {"agree": 3, "disagree": 0}, "mean_difference": 0.247, "mean_absolute_difference_as_percent_of_the_mean_size": 84.3, "mean_absolute_difference_in_changes_between_members_as_percent_of_their_mean_size": 3.2}, "HSE06 against r²SCAN": {"on_each_member's_sign": {"agree": 2, "disagree": 0}, "on_each_pair's_order": {"agree": 1, "disagree": 0}, "mean_difference": 1.49, "mean_absolute_difference_as_percent_of_the_mean_size": 637.1, "mean_absolute_difference_in_changes_between_members_as_percent_of_their_mean_size": 16.3}}}, {"quantity": "the change in the gap between the host's band edges, at the undoped lattice, in eV", "methods_and_checks": ["Plane-wave PAW calculations in VASP 6.6.1 (our patched build) of ordered supercells with the undoped lattice, on r²SCAN's structures (with rVV10 in a layered host), with no spin–orbit coupling. Our own script unfolds their bands onto the host's. None of these functionals has the carriers' dynamical screening, which narrows a real doped crystal's gap, and only the hybrid has part of their exchange. The gap's narrowing by carriers missed our check: for Si in β-Ga₂O₃ and Zn in GaAs, HSE06 gave only about 12% of that inferred from measurements, and the meta-GGAs about 5%. For 11 isovalent dopants in tetrahedral hosts and In₂O₃, HSE06's change of gap, with the lattice free, always had the measured sign, and a median error of 0.02 eV, or 18% (15 to 34% in the meta-GGAs). It missed our check on the differences between one host's dopants. The array's shape matters. For 147 dopants in two shapes of cell, scaled to one concentration, r²SCAN's change of gap differed by a median of 0.012 eV (28% of it), and for one in ten by over 0.04 eV, or more than its own size. The edges are the host's own, at Γ and at Γ, and each is the mean of any states that the dopant splits, at one k-point of the cell. Its own states, a split-off one or another valley may lie further into the gap."], "members": [{"member": "1.39% of the Zn sites (5.9×10²⁰ cm⁻³)", "note": "In r²SCAN, TASK and LAK it has a moment. In r²SCAN, TASK and LAK other states lie between the host's edges, so the cell's own gap is narrower.", "r²SCAN": 0.047, "TASK": 0.053, "LAK": 0.048}, {"member": "2.78% of the Zn sites (1.2×10²¹ cm⁻³)", "note": "In HSE06, r²SCAN, TASK and LAK it has a moment. In HSE06 and TASK a band edge isn't well defined. In r²SCAN and LAK other states lie between the host's edges, so the cell's own gap is narrower.", "r²SCAN": 0.086, "LAK": 0.087}, {"member": "6.25% of the Zn sites (2.6×10²¹ cm⁻³)", "note": "In HSE06, r²SCAN, TASK and LAK it has a moment. In HSE06, r²SCAN, TASK and LAK a band edge isn't well defined."}], "agreement": {"margin": 0.01, "all methods": {"on_each_member's_sign": {"agree": 2, "disagree": 0}, "on_each_pair's_order": {"agree": 1, "disagree": 0}}, "LAK against r²SCAN": {"on_each_member's_sign": {"agree": 2, "disagree": 0}, "on_each_pair's_order": {"agree": 1, "disagree": 0}, "mean_difference": 0.001, "mean_absolute_difference_as_percent_of_the_mean_size": 1.5, "mean_absolute_difference_in_changes_between_members_as_percent_of_their_mean_size": 0.0}}}, {"quantity": "the change in the gap once the lattice is free, in eV", "methods_and_checks": ["Plane-wave PAW calculations in VASP 6.6.1 (our patched build) of ordered supercells with the undoped lattice, on r²SCAN's structures (with rVV10 in a layered host), with no spin–orbit coupling. Our own script unfolds their bands onto the host's. None of these functionals has the carriers' dynamical screening, which narrows a real doped crystal's gap, and only the hybrid has part of their exchange. The gap's narrowing by carriers missed our check: for Si in β-Ga₂O₃ and Zn in GaAs, HSE06 gave only about 12% of that inferred from measurements, and the meta-GGAs about 5%. For 11 isovalent dopants in tetrahedral hosts and In₂O₃, HSE06's change of gap, with the lattice free, always had the measured sign, and a median error of 0.02 eV, or 18% (15 to 34% in the meta-GGAs). It missed our check on the differences between one host's dopants. The array's shape matters. For 147 dopants in two shapes of cell, scaled to one concentration, r²SCAN's change of gap differed by a median of 0.012 eV (28% of it), and for one in ten by over 0.04 eV, or more than its own size. The edges are the host's own, at Γ and at Γ, and each is the mean of any states that the dopant splits, at one k-point of the cell. Its own states, a split-off one or another valley may lie further into the gap. To that is added the undoped host's change of gap, in r²SCAN, under the strain that would free the doped cell."], "members": [{"member": "1.39% of the Zn sites (5.9×10²⁰ cm⁻³)", "note": "In r²SCAN, TASK and LAK it has a moment. In r²SCAN, TASK and LAK other states lie between the host's edges, so the cell's own gap is narrower.", "r²SCAN": 0.045, "TASK": 0.051, "LAK": 0.046}, {"member": "2.78% of the Zn sites (1.2×10²¹ cm⁻³)", "note": "In HSE06, r²SCAN, TASK and LAK it has a moment. In HSE06 and TASK a band edge isn't well defined. In r²SCAN and LAK other states lie between the host's edges, so the cell's own gap is narrower.", "r²SCAN": 0.081, "LAK": 0.082}, {"member": "6.25% of the Zn sites (2.6×10²¹ cm⁻³)", "note": "In HSE06, r²SCAN, TASK and LAK it has a moment. In HSE06, r²SCAN, TASK and LAK a band edge isn't well defined."}], "agreement": {"margin": 0.01, "all methods": {"on_each_member's_sign": {"agree": 2, "disagree": 0}, "on_each_pair's_order": {"agree": 1, "disagree": 0}}, "LAK against r²SCAN": {"on_each_member's_sign": {"agree": 2, "disagree": 0}, "on_each_pair's_order": {"agree": 1, "disagree": 0}, "mean_difference": 0.001, "mean_absolute_difference_as_percent_of_the_mean_size": 1.6, "mean_absolute_difference_in_changes_between_members_as_percent_of_their_mean_size": 0.0}}}, {"quantity": "the lattice's mean linear strain over the dopants' density, in Å³", "methods_and_checks": ["r²SCAN in VASP 6.6.1 (our patched build): the stress of an ordered supercell, relaxed at the undoped lattice, over the host's stiffness. Against measured lattices, for 17 dopants in Si, Ge, diamond, GaAs, GaSb and two oxides, the median error in the strain over the dopants' density was 0.25 Å³, or 9%, with every sign right, which passed our check. In those oxides, Nb's in SrTiO₃ was 1% too large, and Sn's in In₂O₃ 37% too small. It has no layered host."], "members": [{"member": "1.39% of the Zn sites (5.9×10²⁰ cm⁻³)", "note": "In r²SCAN, TASK and LAK it has a moment. In r²SCAN, TASK and LAK other states lie between the host's edges, so the cell's own gap is narrower.", "r²SCAN": 0.87}, {"member": "2.78% of the Zn sites (1.2×10²¹ cm⁻³)", "note": "In HSE06, r²SCAN, TASK and LAK it has a moment. In HSE06 and TASK a band edge isn't well defined. In r²SCAN and LAK other states lie between the host's edges, so the cell's own gap is narrower.", "r²SCAN": 0.89}, {"member": "6.25% of the Zn sites (2.6×10²¹ cm⁻³)", "note": "In HSE06, r²SCAN, TASK and LAK it has a moment. In HSE06, r²SCAN, TASK and LAK a band edge isn't well defined.", "r²SCAN": 0.91}]}]}